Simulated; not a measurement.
{"formula": "Hf2NiSi2", "space_group": "P4/mbm", "property": "band gap", "method": {"name": "HSE06, without phonons or spin–orbit coupling", "program": "dft", "known_error": "In our tests HSE06 closed several narrow gaps, of up to 0.3 eV, and an optical one of 0.75 eV. A zero can also be false where the real crystal has a lower symmetry."}, "caution": "The crystal's structure or ground state is in some doubt; see the notes after the results.", "values": {"band_gap_eV": 0.0}, "structure": {"cell": {"a": 6.181, "c": 4.062}, "sites": [["Hf", "4g", 0.1722, 0.6722, 0], ["Ni", "2b", 0, 0, 0.5], ["Si", "4h", 0.3654, 0.8654, 0.5]], "relaxed_in": "r²SCAN", "starting_structure": "a calculated one from the Alexandria database"}, "ground_state": {"method": "r²SCAN", "program": "dft", "energy_above_hull_meV_per_atom": 115, "band_gap_eV": 0.0, "band_gap_with_spin_orbit_eV": 0.0, "magnetic_order": "none"}, "notes_on_the_results": {"notes": ["The remaining notes are on the crystal's structure and ground state.", "The crystal lies 115 meV per atom above another structure of this formula, one from Alexandria in space group C2/m."]}, "run_times": {"this_property": ["HSE06 single point with band energies (10 atoms, 108 k-points, bands at 7 k-points): 16 s on 16 vCPUs (AMD EPYC)."]}}